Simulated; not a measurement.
{"formula": "LaRh2Si2", "space_group": "I4/mmm", "property": "phonon spectrum", "method": {"name": "harmonic phonons by finite displacements in r²SCAN", "program": "The DFT code for the forces and phonopy 4.13 for the interpolation, with our own scripts for the force constants and sums", "known_error": "In our tests on crystals that r²SCAN makes metals without moments, the entropy at 298 K was typically 2% from the measured one and at worst 13% too low (13 crystals), the highest optical frequency at Γ, without any longitudinal shift, typically 4% and at worst 14% (14), and the zone's boundary wasn't tested."}, "notes": ["The force constants are from frozen waves at 10 distinct wavevectors, on a superlattice that is at least 11 Å across.", "The electrons are smeared by 0.15 eV, which weakens any anomaly that comes from the Fermi surface.", "The sums over the modes are given whether or not the crystal survives to each temperature, and leave out anharmonicity, thermal expansion and the electrons' part.", "The k-points can move a metal's low modes far: in our tests a denser mesh raised one by half in one metal, and made a large imaginary one real in another.", "An instability that the Fermi surface causes between the calculated wavevectors could be missed, as could a weak one to a uniform strain.", "The Debye temperature is that of a Debye spectrum with the same mean frequency, and can lie far from the usual one, which rests on the sound waves.", "The dispersion's lines are in the reciprocal axes of the conventional cell, and run from Γ up to the wave that doubles the primitive cell. A point with * is interpolated, which is least sure for the lowest branches, and can make a real mode imaginary.", "Wavevectors q are in the reciprocal axes of the conventional cell."], "values": {"has_imaginary_modes": false, "highest_frequency_cm-1": 368, "optical_frequencies_at_gamma_cm-1": [121, 121, 146, 152, 204, 204, 307, 322, 322, 339, 339, 343], "frequencies_at_zone_boundary_cm-1": {"q = (0, 0, 1)": [96, 96, 100, 100, 111, 117, 165, 198, 198, 243, 325, 325, 329, 329, 338], "q = (1/2, 1/2, 0)": [102, 107, 113, 123, 137, 152, 163, 163, 171, 293, 304, 322, 336, 359, 368], "q = (1/2, 0, 1/2)": [103, 108, 114, 122, 148, 151, 162, 181, 185, 286, 299, 323, 335, 335, 354]}, "dispersion_cm-1": {"(ζ, 0, 0)": {"ζ = 0": [0, 0, 0, 121, 121, 146, 152, 204, 204, 307, 322, 322, 339, 339, 343], "ζ = 1/4*": [70, 72, 107, 125, 130, 135, 154, 193, 204, 301, 308, 323, 333, 337, 347], "ζ = 1/2": [96, 107, 113, 133, 145, 153, 160, 181, 184, 285, 298, 322, 333, 335, 355], "ζ = 3/4*": [70, 100, 108, 118, 137, 142, 160, 186, 189, 266, 313, 325, 330, 330, 347], "ζ = 1": [96, 96, 100, 100, 111, 117, 165, 198, 198, 243, 325, 325, 329, 329, 338]}, "(ζ, ζ, 0)": {"ζ = 0": [0, 0, 0, 121, 121, 146, 152, 204, 204, 307, 322, 322, 339, 339, 343], "ζ = 1/8*": [42, 52, 84, 122, 129, 140, 152, 202, 203, 303, 317, 322, 334, 341, 341], "ζ = 1/4": [80, 96, 123, 125, 127, 148, 151, 192, 192, 289, 299, 322, 342, 344, 350], "ζ = 3/8*": [101, 110, 115, 125, 128, 156, 158, 173, 176, 286, 301, 322, 339, 355, 362], "ζ = 1/2": [102, 107, 113, 123, 137, 152, 163, 163, 171, 293, 304, 322, 336, 359, 368]}, "(0, 0, ζ)": {"ζ = 0": [0, 0, 0, 121, 121, 146, 152, 204, 204, 307, 322, 322, 339, 339, 343], "ζ = 1/4*": [29, 29, 35, 120, 120, 143, 154, 203, 203, 299, 323, 323, 338, 338, 343], "ζ = 1/2": [56, 56, 67, 117, 117, 137, 158, 202, 202, 279, 323, 323, 335, 335, 342], "ζ = 3/4*": [80, 80, 93, 110, 110, 128, 162, 199, 199, 255, 324, 324, 331, 331, 340], "ζ = 1": [96, 96, 100, 100, 111, 117, 165, 198, 198, 243, 325, 325, 329, 329, 338]}}, "density_of_states": {"bin_width_cm-1": 20, "percent_of_modes": [0, 0, 1, 3, 5, 12, 13, 8, 10, 7, 1, 0, 0, 2, 6, 5, 17, 8, 2]}, "mean_frequency_cm-1": 211, "mean_frequency_by_element_cm-1": {"La": 114, "Rh": 172, "Si": 299}, "debye_temperature_of_the_mean_frequency_K": 405, "widest_gap_cm-1": 37, "branch_groups": [{"branches": 9, "range_cm-1": [0, 206], "kinetic_energy_percent": {"Rh": 57, "La": 33}}, {"branches": 6, "range_cm-1": [243, 368], "kinetic_energy_percent": {"Si": 85, "Rh": 14}}], "zero_point_energy_meV_per_atom": 39.3, "vibrational_free_energy_meV_per_atom": {"50 K": 39, "100 K": 36, "200 K": 21, "298 K": -4, "600 K": -122, "1000 K": -338}, "vibrational_entropy_J_per_K_mol_atoms": {"50 K": 2.1, "100 K": 8.4, "200 K": 20.1, "298 K": 28.7, "600 K": 45.2, "1000 K": 57.7}, "isochoric_heat_capacity_J_per_K_mol_atoms": {"50 K": 5.3, "100 K": 13.0, "200 K": 20.2, "298 K": 22.6, "600 K": 24.3, "1000 K": 24.7}, "isochoric_specific_heat_at_298_K_J_per_g_K": 0.282, "mean_on_site_force_constant_N_per_m": {"La": 115, "Rh": 205, "Si": 156}, "rms_displacement_along_one_axis_at_298_K_Å": {"La": 0.072, "Rh": 0.063, "Si": 0.074}, "rms_displacement_along_one_axis_at_0_K_Å": {"La": 0.034, "Rh": 0.033, "Si": 0.048}, "rms_displacement_by_axis_at_298_K_Å": {"La": {"c": 0.072, "perpendicular to c": 0.071}, "Rh": {"c": 0.071, "perpendicular to c": 0.058}, "Si": {"c": 0.085, "perpendicular to c": 0.067}}}, "measured": ["Measured: Debye temperature 330 K."], "structure": {"cell": {"a": 4.12, "c": 10.382}, "sites": [["La", "2a", 0, 0, 0], ["Rh", "4d", 0, 0.5, 0.25], ["Si", "4e", 0, 0, 0.3695]], "relaxed_in": "r²SCAN", "starting_structure": "a calculated one from the Materials Project"}, "ground_state": {"method": "r²SCAN", "program": "dft", "energy_above_hull_meV_per_atom": 0, "magnetic_order": "none"}, "notes_on_the_results": {"notes": ["The zone's boundary is listed only where a wave doubles the cell. The softest mode there has 88% of its kinetic energy on Rh and 12% on Si, and moves the atoms mostly perpendicular to c. Rh moves furthest."]}, "run_times": {"this_property": ["r²SCAN single point (5 atoms, 1,152 k-points): 11 s on 4 vCPUs (AMD EPYC).", "r²SCAN single point, 35 runs: from 11 s (5 atoms, 1,152 k-points) to 71 s (20 atoms, 288 k-points) on 16 vCPUs, summing to 23 min.", "phonopy, phonon spectrum and thermal properties from given force constants (5 atoms): 1 s on 4 vCPUs (AMD EPYC).", "phonopy, phonon density of states from given force constants (5 atoms): 2 s on 4 vCPUs (AMD EPYC).", "phonopy, phonon dispersion from given force constants (5 atoms): 1 s on 4 vCPUs (AMD EPYC).", "Together these used 6.2 vCPU-hours."]}}